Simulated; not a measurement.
{"formula": "Zr2O(PO4)2", "space_group": "C2/m", "property": "dielectric response", "method": {"name": "r²SCAN perturbation theory, at 0 K", "program": "dft", "known_error": "In our tests against measurements, in r²SCAN, electronic permittivities under 5, in transition metals' compounds, were typically 10% off (4 crystals), and static ones under 20 were 4% off (85, mostly measured at room temperature)."}, "notes": ["The indices and the reflectance, at normal incidence, hold well below the gap and above the vibrations, and the polarisability is by Clausius and Mossotti's relation. A single permittivity is a mean over directions, and the single index and the reflectance follow from the mean electronic permittivity. The principal indices are listed lowest first, and the birefringence is their spread.", "Tensors have x along a and y in the plane of a and b, and a Born tensor is that of the atom at its site's listed position, with a row for each direction of the field. An element's sites are numbered in the structure's order.", "The listed frequencies are harmonic, at Γ and transverse, with each degenerate set given once. Stability away from Γ wasn't calculated.", "The remaining notes are on the crystal's structure and ground state.", "The gap in r²SCAN is typically 20 to 30% too narrow, by our tests."], "structure": {"cell": {"a": 13.786, "b": 6.624, "c": 10.148, "beta": 131.63}, "sites": [["Zr", "4i", 0.0569, 0, 0.4021], ["Zr", "4i", 0.3157, 0, 0.8643], ["P", "4i", 0.1702, 0, 0.0422], ["P", "4i", 0.4072, 0, 0.6648], ["O", "4i", 0.0341, 0, 0.8576], ["O", "4i", 0.1138, 0, 0.656], ["O", "4i", 0.2673, 0, 0.5972], ["O", "4i", 0.2727, 0, 0.0243], ["O", "4i", 0.4842, 0, 0.8661], ["O", "8j", 0.0701, 0.3116, 0.3953], ["O", "8j", 0.1851, 0.1892, 0.1409]], "relaxed_in": "r²SCAN", "starting_structure": "a calculated one from the Materials Project"}, "values": {"static_permittivity": 9.7, "electronic_permittivity": 3.23, "ionic_permittivity": 6.46, "refractive_index": 1.8, "principal_refractive_indices": [1.78, 1.797, 1.817], "birefringence": 0.037, "reflectance_below_the_gap": 0.081, "electronic_polarisability_Å3_per_formula_unit": 17.6, "static_permittivity_tensor": [[9.66, 0, 1.78], [0, 9.81, 0], [1.78, 0, 9.63]], "electronic_permittivity_tensor": [[3.21, 0, 0.03], [0, 3.3, 0], [0.03, 0, 3.19]], "born_charges_e": [{"site": "Zr1", "mean": 5.2, "tensor": [[4.71, 0, 0.36], [0, 5.26, 0], [0.05, 0, 5.64]]}, {"site": "Zr2", "mean": 5.32, "tensor": [[5.42, 0, 0.33], [0, 5.55, 0], [0.55, 0, 4.98]]}, {"site": "P1", "mean": 4.38, "tensor": [[3.9, 0, -0.17], [0, 5.16, 0], [-0.21, 0, 4.09]]}, {"site": "P2", "mean": 4.26, "tensor": [[4.33, 0, -0.29], [0, 4.84, 0], [-0.24, 0, 3.62]]}, {"site": "O1", "mean": -2.02, "tensor": [[-1.23, 0, -0.2], [0, -1.25, 0], [-0.04, 0, -3.58]]}, {"site": "O2", "mean": -2.48, "tensor": [[-3.37, 0, -0.64], [0, -0.93, 0], [-0.75, 0, -3.13]]}, {"site": "O3", "mean": -2.18, "tensor": [[-3.13, 0, -0.58], [0, -1.14, 0], [-0.74, 0, -2.26]]}, {"site": "O4", "mean": -1.95, "tensor": [[-3.19, 0, 0.75], [0, -1.21, 0], [0.63, 0, -1.45]]}, {"site": "O5", "mean": -2.06, "tensor": [[-2.24, 0, -0.41], [0, -1.1, 0], [-0.02, 0, -2.84]]}, {"site": "O6", "mean": -2.07, "tensor": [[-1.4, -1.1, 0.23], [-0.8, -3.65, 0.45], [0.17, 0.48, -1.16]]}, {"site": "O7", "mean": -2.17, "tensor": [[-1.2, 0.36, 0.2], [0.38, -3.93, -0.59], [0.21, -0.89, -1.38]]}], "infrared_active_frequencies_cm-1": [68, 125, 131, 173, 189, 212, 217, 221, 242, 255, 281, 283, 292, 308, 333, 337, 350, 397, 406, 454, 506, 540, 548, 563, 591, 616, 631, 655, 941, 1002, 1019, 1030, 1042, 1100, 1103, 1142], "permittivity_that_each_adds": [0.0, 0.06, 0.04, 0.19, 1.3, 0.0, 0.08, 0.04, 0.13, 0.06, 0.31, 0.0, 0.51, 0.1, 0.08, 1.4, 0.1, 0.0, 0.68, 0.12, 0.06, 0.03, 0.0, 0.0, 0.17, 0.08, 0.09, 0.06, 0.13, 0.09, 0.21, 0.01, 0.02, 0.1, 0.17, 0.05], "other_optical_frequencies_cm-1": [61, 95, 114, 116, 122, 155, 156, 162, 188, 197, 199, 233, 258, 258, 267, 311, 319, 329, 356, 388, 400, 437, 469, 491, 560, 567, 571, 607, 631, 651, 685, 970, 1005, 1019, 1021, 1036, 1063, 1102, 1141], "highest_polar_longitudinal_frequency_cm-1": 1255}, "ground_state": {"method": "r²SCAN", "program": "dft", "energy_above_hull_meV_per_atom": 0, "magnetic_order": "none"}, "notes_on_the_results": {"notes": ["Of the 6.46 that the ions add to the mean permittivity, 1.40 comes from the vibration at 337 cm⁻¹ (kinetic energy 71% O and 28% Zr), 1.30 from that at 189 cm⁻¹ (49% O and 42% Zr) and 0.68 from that at 406 cm⁻¹ (87% O and 11% Zr). The lowest vibration that adds 0.1 or more is at 173 cm⁻¹ (51% O and 42% Zr), and adds 0.19. The polar vibrations' mean frequency, weighted by what each adds and taken over inverse squares, is 279 cm⁻¹.", "The lowest optical vibration's kinetic energy is 60% O and 35% Zr, and the highest one's 72% O and 28% P.", "The structure's symmetry forbids piezoelectricity."]}, "run_times": {"this_property": ["r²SCAN DFPT Γ-point phonons, permittivity and Born charges with their ground state (26 atoms, 36 k-points, further k-points of its own for the field's response): 63 s on 16 vCPUs (AMD EPYC)."]}}